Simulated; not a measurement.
{"formula": "NaMg2RuH7", "space_group": "P6_3/mmc", "property": "refractive index and optical absorption", "method": {"name": "r²SCAN by independent particles, moved to HSE06's gap, without excitons, local fields, phonons or spin–orbit coupling", "program": "dft", "known_error": "In our tests on 54 crystals with direct gaps over 1.2 eV, it missed the refractive index measured below the gap by 3% on average, while Abbe numbers were about a quarter too high, and absorption near the edge was often only half the measured."}, "notes": ["If this gap lies between the filled and the empty d levels of Ru, excitations within that shell can absorb light far below it.", "The onsets share the error of HSE06's gap. In our tests on 13 compounds of Ru, Rh or Os without moments, to which it gave under 2.3 eV, HSE06's gap was always wider than the measured one, by 0.35 eV on average.", "The remaining notes are on the crystal's structure and ground state.", "The gap in r²SCAN is typically 20 to 30% too narrow, by our tests."], "values": {"refractive_index_at_long_wavelengths": 1.95, "electronic_permittivity": 3.81, "refractive_index_at_589_nm": 2.0, "refractive_index_at_589_nm_by_polarisation": {"across c": 2.03, "along c": 1.94}, "birefringence_at_long_wavelengths": 0.084, "birefringence_at_589_nm": 0.092, "abbe_number": 30, "onset_of_direct_absorption_at_1_per_μm_eV": 4.8, "onset_above_band_gap_eV": 0.27, "onset_of_direct_absorption_at_10_per_μm_eV": 5.83, "direct_absorption_at_589_nm_per_μm": 0, "efficiency_of_an_ideal_solar_cell_0.5_μm_thick_by_direct_absorption_percent": 0.0}, "structure": {"cell": {"a": 4.643, "c": 11.606}, "sites": [["Na", "2b", 0, 0, 0.25], ["Mg", "4f", "1/3", "2/3", 0.0744], ["Ru", "2a", 0, 0, 0], ["H", "2c", "1/3", "2/3", 0.25], ["H", "12k", 0.1684, 0.3368, 0.5855]], "relaxed_in": "r²SCAN", "starting_structure": "a guess, made by putting other elements into another crystal's structure, and relaxing or resizing it with learned potentials"}, "ground_state": {"method": "r²SCAN", "program": "dft", "energy_above_hull_meV_per_atom": 4, "magnetic_order": "none"}, "notes_on_the_results": {"notes": ["Every transition is moved up by 1.06 eV, which makes the least direct gap 4.53 eV, as in HSE06. That is also its band gap.", "The transition across r²SCAN's least direct gap, at M, is forbidden or nearly so: its Kane energy 2|p|²/m is under 0.01 eV. The first transition at that point whose mean Kane energy is 1 eV or more lies 1.66 eV higher.", "The polarisations' onsets lie close together: their spread, from where one reaches 1 per μm to where all do, is 0.03 eV.", "Up to 12 eV, the mean ε₂, smoothed by 0.1 eV, has peaks of 8.8 at 8.3 eV and 5.9 at 9.9 eV."]}, "run_times": {"this_property": ["HSE06 single point with band energies (22 atoms, 32 k-points, bands at 2 k-points): 9 s on 16 vCPUs (AMD EPYC).", "r²SCAN single point with independent-particle optics (22 atoms, 108 k-points, 116 bands, k·p interpolation between the k-points): 38 s on 4 vCPUs (AMD EPYC).", "r²SCAN single point with independent-particle optics (22 atoms, 108 k-points, 1 k-point for the optics, 42 empty bands): 8 s on 4 vCPUs (AMD EPYC).", "Together these used 5.5 vCPU-minutes."]}}